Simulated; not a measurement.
{"formula": "YbCd2Sb2", "space_group": "P-3m1", "property": "Seebeck coefficient against doping and temperature", "of": {"carriers": "electrons"}, "method": {"name": "Boltzmann equation at a constant relaxation time, on r²SCAN's bands with spin–orbit coupling and without rVV10", "program": "The DFT code and BoltzTraP2 26.3.1", "known_error": "In our tests on six undoped semimetals at 300 K, it had the wrong sign in four, and missed the measured coefficients by 9 to 177 μV/K. In later tests with the DFT code on ScAs and WSi₂, whose bands overlap by over 1 eV, it had the right signs, and missed their small coefficients by up to 7 μV/K. Our only test on a doped crystal whose bands overlap by over 0.1 eV in r²SCAN was Cu₃SbSe₄, which is really a semiconductor, and there it missed measured coefficients by up to 340 μV/K."}, "notes": ["BoltzTraP2 interpolated the bands from 648 k-points that symmetry leaves distinct, and misses further points near the edges by about 1 meV.", "Each mass is that of one parabolic band with as many electrons and the same conductivity or Seebeck coefficient. Those are of the electrons alone, and count the undoped crystal's own among them.", "The values without an axis are for grains of all orientations side by side.", "While one sign of carrier conducts, the coefficient depends on how the relaxation time changes with energy, and not on its length. The second set of values has scattering in proportion to the density of states, which in doped crystals missed measurements by more, nearly always falling short, and sometimes had the wrong sign. Among undoped semimetals it had the measured sign in CoSi, NbP, NbAs, TaAs and ScAs, but on r²SCAN's bands not in Fe₂VAl.", "Doping only moves the Fermi level in the static crystal's bands, which is crude at 10²¹ per cm³. Phonon drag and polarons are left out, and whether the crystal can be so doped or so heated isn't calculated.", "The remaining notes are on the crystal's structure and ground state.", "r²SCAN binds trivalent Yb too weakly, by about 0.6 eV for each Yb atom beyond its usual error, and divalent YbCl₂ by 0.4, in our tests against measurement."], "caution": "Some of these results are doubtful; see the notes after them.", "structure": {"cell": {"a": 4.652, "c": 7.428}, "sites": [["Yb", "1a", 0, 0, 0], ["Cd", "2d", "1/3", "2/3", 0.3684], ["Sb", "2d", "1/3", "2/3", 0.7681]], "relaxed_in": "r²SCAN+rVV10", "starting_structure": "a calculated one from the Materials Project"}, "values": {"net_doping_per_cm3": [1e+18, 1e+19, 1e+20, 1e+21], "seebeck_coefficient_microvolt_per_K": {"300 K": [-46, -46, -45, -32], "600 K": [-69, -69, -68, -55], "900 K": [-76, -76, -75, -65]}, "seebeck_coefficient_with_scattering_by_density_of_states_microvolt_per_K": {"300 K": [-98, -97, -91, -20], "600 K": [-66, -66, -63, -38], "900 K": [-54, -54, -52, -36]}, "seebeck_coefficient_by_axis_microvolt_per_K": {"a": {"300 K": [-48, -48, -47, -33], "600 K": [-70, -70, -69, -55], "900 K": [-77, -77, -76, -65]}, "c": {"300 K": [-26, -26, -26, -31], "600 K": [-58, -58, -58, -53], "900 K": [-72, -72, -71, -63]}}, "conductivity_over_relaxation_time_1e18_per_ohm_m_s": {"300 K": [49, 49, 51, 98], "600 K": [80, 80, 82, 110], "900 K": [110, 110, 110, 140]}, "conductivity_over_relaxation_time_by_axis_1e18_per_ohm_m_s": {"a": {"300 K": [65, 65, 67, 130], "600 K": [110, 110, 110, 150], "900 K": [150, 150, 150, 180]}, "c": {"300 K": [18, 18, 18, 29], "600 K": [25, 25, 26, 34], "900 K": [34, 34, 35, 42]}}, "undoped_seebeck_coefficient_microvolt_per_K": {"300 K": -46, "600 K": -69, "900 K": -76}, "undoped_seebeck_coefficient_with_scattering_by_density_of_states_microvolt_per_K": {"300 K": -98, "600 K": -66, "900 K": -54}, "undoped_seebeck_coefficient_by_axis_microvolt_per_K": {"a": {"300 K": -48, "600 K": -70, "900 K": -77}, "c": {"300 K": -26, "600 K": -58, "900 K": -72}}, "undoped_conductivity_over_relaxation_time_1e18_per_ohm_m_s": {"300 K": 49, "600 K": 80, "900 K": 110}, "undoped_conductivity_over_relaxation_time_by_axis_1e18_per_ohm_m_s": {"a": {"300 K": 65, "600 K": 110, "900 K": 150}, "c": {"300 K": 18, "600 K": 25, "900 K": 34}}, "undoped_carriers_of_each_sign_per_cm3": {"300 K": 4.6e+20, "600 K": 8.1e+20, "900 K": 1.2e+21}, "fermi_level_above_the_conduction_band_bottom_eV": {"300 K": [0.13, 0.13, 0.13, 0.26], "600 K": [0.21, 0.21, 0.21, 0.28], "900 K": [0.28, 0.28, 0.28, 0.34]}, "conductivity_mass_in_electron_masses": {"300 K": [0.29, 0.29, 0.29, 0.29], "600 K": [0.29, 0.29, 0.29, 0.3], "900 K": [0.31, 0.31, 0.32, 0.33]}, "seebeck_mass_in_electron_masses": {"300 K": [1.2, 1.2, 1.2, 1.1], "600 K": [1.1, 1.1, 1.1, 1.1], "900 K": [1.1, 1.1, 1.1, 1.0]}, "highest_power_factor_over_relaxation_time_1e10_W_per_m_K2_s": {"300 K": 11, "600 K": 38, "900 K": 65}, "doping_at_that_power_factor_per_cm3": {"300 K": 7e+20, "600 K": 1e+17, "900 K": 1e+17}, "seebeck_coefficient_at_that_power_factor_microvolt_per_K": {"300 K": -37, "600 K": -69, "900 K": -76}, "overlap_of_these_bands_eV": 0.19}, "ground_state": {"method": "r²SCAN+rVV10", "program": "dft", "energy_above_hull_meV_per_atom": 0, "magnetic_order": "none"}, "notes_on_the_results": {"notes": ["The undoped crystal's own electrons and holes change the coefficient by 10 μV/K or more up to 10²⁰ per cm³ at 300 K, up to 10²⁰ at 600 K and up to 10²¹ at 900 K, and the second set's often at heavier doping and lower temperature too. Those values hang on the overlap, and on giving electrons and holes the same relaxation time. r²SCAN can close a real gap.", "The bands have an overlap of 0.19 eV, against an overlap of 0.24 eV without spin–orbit coupling. A narrow gap or an overlap can change much with the method, and these results with it. r²SCAN puts empty f bands too low and filled ones too high, so these results would be unreliable if the narrow f bands of Yb lay near a band edge, which this calculation doesn't tell.", "Within 0.3 eV of their bottom, the conduction bands have minima at M (3 valleys) and at A (one valley, 0.07 eV higher). Valleys with a barrier of under 15 meV between them count as one.", "If the real crystal has a gap, even HSE06 may leave it too narrow or closed, since the structure was relaxed without one, which can move the bonds that set it.", "The undoped values hang on the overlap, and the coefficient above all on the assumption that electrons and holes have the same relaxation time.", "The highest power factor is sought among the dopings of 10¹⁷ to 10²¹ per cm³ that give the coefficient the carriers' own sign, and leave the Fermi level within 0.5 eV of the overlap. At 600 and 900 K it is still rising at one of those limits. At 300, 600 and 900 K its coefficient is under 100 μV/K in size, so the carriers' own conduction of heat would leave a poor thermoelectric.", "The remaining notes are on the crystal's structure and ground state.", "r²SCAN puts ytterbium's filled 4f states too high, which often closes a gap. In that functional the crystal's electrons nearly fill whole bands, so the real one may well be a semiconductor.", "Spin–orbit coupling takes the ground state's density of states at the Fermi level from 0.17 to 1.43 per eV per atom. So large a change may come from a sharp peak, and is then unreliable."]}, "run_times": {"this_property": ["r²SCAN single point, 2 runs (5 atoms): 6 s (75 k-points) and 15 s (756 k-points) on 4 vCPUs (AMD EPYC).", "r²SCAN single point with band energies, 2 runs (5 atoms, 450 k-points): 13 s (bands at 22 k-points) and 24 s (bands at 190 k-points) on 4 vCPUs (AMD EPYC).", "r²SCAN single point with band energies (5 atoms, 450 k-points, bands at 668 k-points): 22 s on 16 vCPUs (AMD EPYC).", "r²SCAN+SOC single point with band energies, 4 runs (5 atoms, 450 k-points): from 16 s (bands at 40 k-points) to 37 s (bands at 256 k-points) on 16 vCPUs (AMD EPYC), summing to 97 s.", "BoltzTraP2, band interpolation and Boltzmann transport (5 atoms, 9 bands, 648 irreducible k-points): 33 s on 4 vCPUs (AMD EPYC).", "BoltzTraP2, band interpolation and search for valleys (5 atoms, 9 bands, 648 irreducible k-points): 30 s on 4 vCPUs (AMD EPYC).", "Together these used 40 vCPU-minutes."]}}